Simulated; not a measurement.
{"formula": "Cs2LiPaSe4", "space_group": "P2/m", "property": "effective masses", "method": {"name": "r²SCAN+rVV10 without spin–orbit coupling or phonons, as the bare bands' conductivity masses, averaged over each edge's carriers at 300 K", "program": "The DFT code and BoltzTraP2 26.3.1"}, "notes": ["A carrier's mass is the harmonic mean over directions.", "The distance to the next band is the least at one k-point, among the states within 0.1 eV of the edge.", "Values are capped at 50 mₑ. A heavier mass is only rough, and the interpolation's noise can make it far too light.", "In reality an actinide's 5f bands are much changed by spin–orbit coupling and by correlation, which are left out, so the figures for any edge that is made of them are only a rough guide.", "Coordinates of k are in the reciprocal axes of the conventional cell.", "The remaining notes are on the crystal's structure and ground state.", "Few compounds of Pa have been made, so a missing competing phase is likelier than usual.", "The gap in r²SCAN+rVV10 is typically 20 to 30% too narrow, by our tests.", "With spin–orbit coupling a gap in r²SCAN+rVV10 is usually too narrow, so it needn't be nearer the real one than the gap without."], "caution": "Some of these results are doubtful; see the notes after them.", "values": {"electron_mass_mₑ": 8.2, "electron_masses_by_direction_mₑ": {"along b": 3.2, "along [101]": 20, "at 11° from [10−1]": "over 50"}, "electron_density_of_states_mass_mₑ": 12, "effective_density_of_conduction_states_at_300_K_per_cm3": 9.9e+20, "conduction_bottom_at": "zone-boundary point k = (0.5, 0.5, 0)", "distance_to_the_next_conduction_band_eV": 0.01, "hole_mass_mₑ": 1.4, "hole_masses_by_direction_mₑ": {"at 17° from c": 0.91, "at 17° from the normal to the bc plane": 1.5, "along b": 2.5}, "hole_density_of_states_mass_mₑ": 2.5, "effective_density_of_valence_states_at_300_K_per_cm3": 9.8e+19, "valence_top_at": "zone-boundary point k = (0.5, 0.5, 0)", "distance_to_the_next_valence_band_eV": 0.21}, "structure": {"cell": {"a": 7.059, "b": 4.309, "c": 8.594, "beta": 106.63}, "sites": [["Cs", "1a", 0, 0, 0], ["Cs", "1e", 0.5, 0.5, 0], ["Li", "1f", 0, 0.5, 0.5], ["Pa", "1g", 0.5, 0, 0.5], ["Se", "2m", 0.2483, 0, 0.6827], ["Se", "2n", 0.2776, 0.5, 0.3186]], "relaxed_in": "r²SCAN+rVV10", "starting_structure": "a calculated one from the Alexandria database"}, "ground_state": {"method": "r²SCAN+rVV10", "program": "dft", "energy_above_hull_meV_per_atom": 31, "magnetic_order": "none"}, "notes_on_the_results": {"notes": ["Electrons, whose edge lies at the zone-boundary point k = (0.5, 0.5, 0): 3.21 mₑ along b, 19.5 along [101] and 200 at 11° from [10−1], with a harmonic mean of 8.16. Their density-of-states mass, with all bands and valleys, is 11.6 mₑ. At the edge's own wavevector, the next band lies 0.02 eV higher. Among the states within 0.1 eV of the edge, that vertical distance falls to about 0.01 eV."], "on_the_method": {"known_error": "We have no test on bands as narrow as its electrons', whose masses depend strongly on the functional, and whose real carriers often hop as small polarons."}}, "run_times": {"this_property": ["r²SCAN+rVV10 single point with band energies (8 atoms, 36 k-points, bands at 63 k-points): 29 s on 4 vCPUs (Intel Xeon).", "r²SCAN+rVV10 single point with band energies, 4 runs (8 atoms, 36 k-points): from 11 s (bands at 287 k-points) to 17 s (bands at 320 k-points) on 16 vCPUs (Intel Xeon), summing to 53 s.", "BoltzTraP2, band interpolation and Boltzmann transport (8 atoms, 8 bands, 571 irreducible k-points): 6 s on 4 vCPUs (Intel Xeon).", "Together these used 16 vCPU-minutes."]}}